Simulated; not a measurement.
{"material": "amorphous SiO₂/largely crystalline HfO₂ with an oxide layer of U", "family": "dipole layers between amorphous silica and largely crystalline hafnia", "design": {"dopant": "U", "codopant": null, "share": 50}, "added_cations_1e14_per_cm2": {"U": 7.26}, "method": "Learned potentials made this structure. NEP89 quenched the two films, and PET-MAD relaxed them, and then, with every mass set to 25 u, melted the middle of the stack at 5000 K, held it at 3200 K for 4.5 ps, cooled it to 1400 K in 9 ps and then to 100 K, and relaxed it. r²SCAN at 500 eV (PAW, Γ point, dipole correction) then relaxed it for up to 12 steps, towards 0.12 eV/Å. Atoms tagged 0 stayed where the potentials put them, and those tagged 2 moved as one body. The undoped stacks' and crystalline oxides' values were calculated beforehand in the DFT code, with the same PAW files. A threshold shift is the vacuum step of a blank, which is the same stack with a layer of HfO₂, less this stack's.", "check_against_measurements": "This method missed its check: for six elements, differences between mean shifts were 0.32 V off, where 0.25 was allowed and predicting no change gives 0.44. That supports a large change's direction, and not its size. The other quantities are unchecked. No measured shift was compared for U.", "limits": "There is no silicon channel, gate metal or fixed charge, and the layer was put at the interface by hand. The potentials have no explicit long-range electrostatics. PET-MAD's energies favour large dipoles more than r²SCAN's do, so it probably exaggerates differences between layers. The slab's free faces can set its gap. The melt's height is fixed by an assumed volume for each oxide, which the added thickness mostly repeats.", "note": "This is one small glass. Its step scatters from glass to glass by 0.6 to 1.2 V, depending on the layer, so only the mean of many is a prediction. A state's shares are as the DFT code divides it among the atoms, and another division would give other shares.", "zero_of_the_shifts": "The blank only adds HfO₂ to HfO₂, which should shift nothing, yet its vacuum step lies 0.26 ± 0.05 V from that of the stack with no layer, for an unknown cause. So the zero of these shifts is unsure by about that much, and those from the blank were mostly more negative than the measured ones.", "threshold_shift_of_all_cells_V": {"mean": -0.264, "standard_error": 0.067, "cells": 119, "mean_from_the_stack_with_no_layer": -0.005}, "r2SCAN": {"vacuum_step_hafnia_less_silica_eV": -1.771, "slab_gap_eV": 1.819, "highest_filled_state_shares": {"O": 0.68, "Si": 0.0, "Hf": 0.0, "U": 0.31}, "lowest_empty_state_shares": {"O": 0.12, "Si": 0.0, "Hf": 0.01, "U": 0.87}, "threshold_shift_V": 0.626, "largest_force_left_eV_per_angstrom": 0.124, "dopants": {"U": {"effective_coordination_number": 3.99, "oxygen_bond_angstrom": 1.988, "share_of_its_oxygens_on_Si": 0.17, "share_of_its_oxygens_on_Hf": 0.4}}, "Si_O_Si_bridges": 45, "oxygens_on_one_Si": 6, "O_O_bonds": 0}, "structure_from_the_learned_potentials": {"cell_angstrom": [10.5, 10.5, 31.0], "elements": "O O O O O O O O O Si O O Si Si O Si Si Si O O O O O O O Si O O O O O Si O O O O O O O O O O Si Si Si O Si O O O Si O O O Si Si O O Si Si Si O Si O Si Si O O Si O Si Si O Hf O O Hf Hf Hf O O Hf Hf O O O O Hf O O O O Hf Hf Hf Hf Hf O O O O Hf Hf O O O Hf O Hf O O O Hf Hf O O Hf O O Hf O Hf O O O Hf Hf O O O O O O Hf O O O O O O O O O O O O O U O U O U O U O O O U O O O U O O U O O O O O U O O O O O", "tags": "01101110110101000101001000100111001000011100110111111101000100000100111121112212122111121122111111222112222212221121222222121221111122122212111111111111111111111111111111111111", "positions_angstrom": [[2.528, 2.356, 7.996], [4.102, 8.589, 9.831], [9.36, 8.866, 11.026], [9.384, 2.866, 5.723], [1.144, 0.712, 12.504], [2.094, 3.69, 16.193], [0.386, 7.832, 12.862], [5.701, 1.542, 8.381], [5.012, 2.061, 10.878], [3.111, 7.312, 9.804], [9.777, 0.232, 5.993], [2.113, 7.024, 11.027], [1.121, 2.605, 8.77], [9.471, 8.63, 12.642], [4.651, 5.591, 5.453], [5.046, 5.304, 8.607], [5.757, 1.38, 6.768], [9.845, 10.02, 9.997], [10.267, 6.33, 7.809], [9.632, 9.751, 13.778], [6.161, 8.542, 8.111], [0.676, 4.146, 8.613], [5.205, 0.273, 12.843], [8.3, 8.687, 6.441], [2.06, 7.514, 8.594], [2.782, 2.344, 6.377], [3.254, 0.257, 11.08], [6.246, 7.569, 5.668], [6.214, 5.723, 7.576], [7.999, 7.966, 12.992], [0.967, 10.108, 10.07], [9.14, 4.922, 11.544], [2.756, 3.814, 5.689], [6.211, 10.37, 6.294], [7.496, 1.502, 12.659], [10.495, 1.789, 7.928], [9.468, 9.701, 8.447], [2.093, 6.323, 6.284], [4.251, 1.66, 6.155], [5.886, 10.163, 10.38], [1.402, 2.156, 10.292], [6.659, 7.664, 10.58], [6.706, 8.83, 6.614], [8.045, 3.649, 6.309], [4.825, 0.511, 11.3], [4.278, 7.193, 17.228], [3.29, 5.213, 6.272], [1.401, 9.732, 16.003], [9.294, 0.875, 10.698], [4.331, 6.22, 9.72], [6.325, 1.071, 13.727], [5.646, 4.053, 9.375], [9.816, 4.29, 15.304], [0.071, 5.451, 12.075], [1.117, 7.121, 7.323], [8.347, 2.002, 11.38], [1.428, 1.684, 5.728], [7.371, 4.934, 5.481], [9.78, 4.975, 8.575], [1.73, 0.712, 10.977], [6.162, 5.963, 5.97], [6.855, 2.518, 6.333], [9.676, 9.382, 6.876], [8.59, 4.231, 7.749], [10.389, 1.69, 6.297], [5.732, 8.689, 9.702], [3.717, 4.89, 7.802], [0.492, 8.458, 6.631], [6.928, 7.044, 12.087], [9.14, 5.297, 9.976], [5.943, 2.521, 9.651], [1.23, 6.551, 12.313], [3.565, 9.144, 25.547], [3.649, 4.283, 20.184], [0.046, 2.821, 21.636], [7.115, 8.179, 21.325], [1.816, 2.743, 25.117], [1.817, 7.992, 25.114], [0.054, 4.281, 20.172], [7.068, 6.703, 25.483], [3.536, 0.339, 21.926], [3.565, 5.328, 24.016], [5.316, 7.991, 25.115], [9.125, 8.212, 19.603], [0.089, 5.598, 21.859], [9.103, 9.605, 16.508], [7.06, 5.65, 21.854], [0.07, 0.078, 24.016], [8.87, 5.698, 20.006], [1.692, 5.804, 19.86], [0.064, 3.894, 25.54], [5.315, 9.458, 23.727], [1.827, 1.793, 21.417], [5.378, 1.731, 21.406], [5.299, 7.022, 21.386], [0.154, 9.634, 20.206], [7.116, 4.325, 20.218], [4.478, 5.345, 14.836], [0.067, 6.704, 25.483], [3.568, 1.454, 25.489], [1.817, 4.207, 23.725], [9.005, 6.643, 18.072], [3.525, 9.647, 20.318], [8.819, 9.462, 23.723], [1.818, 1.481, 23.535], [8.82, 6.733, 23.529], [8.816, 2.741, 25.109], [0.067, 9.146, 25.541], [8.789, 1.682, 21.374], [7.064, 3.892, 25.536], [5.313, 1.479, 23.529], [7.068, 1.452, 25.48], [8.886, 7.05, 21.455], [1.825, 7.055, 21.444], [5.316, 6.73, 23.531], [3.612, 2.829, 21.66], [5.315, 2.742, 25.11], [8.816, 4.211, 23.722], [8.822, 1.482, 23.527], [0.066, 5.327, 24.015], [1.819, 6.729, 23.531], [7.067, 0.076, 24.014], [0.081, 0.316, 21.866], [3.566, 3.895, 25.542], [1.89, 8.414, 19.839], [7.065, 5.328, 24.014], [3.566, 0.077, 24.02], [0.095, 8.186, 21.681], [5.429, 4.209, 16.833], [5.17, 0.377, 19.921], [3.587, 5.608, 21.776], [1.83, 0.396, 19.94], [1.819, 9.456, 23.723], [8.818, 7.994, 25.111], [7.062, 0.361, 21.783], [3.566, 6.702, 25.486], [0.067, 1.453, 25.486], [5.314, 4.209, 23.72], [3.567, 8.148, 21.755], [7.067, 9.144, 25.54], [8.797, 3.162, 19.859], [5.402, 5.715, 19.836], [3.207, 8.674, 13.967], [10.445, 4.896, 18.055], [0.388, 7.427, 17.754], [0.053, 1.618, 15.085], [0.251, 2.01, 17.877], [3.927, 7.025, 14.328], [7.429, 5.05, 18.099], [3.897, 2.85, 15.693], [2.343, 6.017, 13.322], [5.741, 5.995, 17.464], [2.794, 1.43, 14.622], [1.207, 0.03, 14.407], [5.382, 3.216, 19.893], [5.577, 2.304, 14.476], [8.912, 0.254, 19.893], [7.006, 9.491, 19.622], [8.516, 6.953, 16.17], [3.405, 4.959, 18.201], [1.858, 3.285, 19.943], [10.408, 3.113, 16.504], [6.063, 7.884, 15.355], [7.466, 2.445, 10.109], [1.93, 6.22, 17.699], [6.915, 0.062, 14.846], [7.102, 2.883, 21.691], [9.159, 3.33, 11.821], [6.906, 10.232, 17.964], [2.142, 6.65, 15.872], [7.689, 8.824, 15.72], [5.1, 8.38, 19.803], [4.139, 1.715, 17.101], [7.767, 5.633, 12.052], [7.059, 7.619, 18.166], [5.501, 6.984, 12.808]]}, "structure_after_r2SCAN": {"cell_angstrom": [10.5, 10.5, 31.0], "elements": "O O O O O O O O O Si O O Si Si O Si Si Si O O O O O O O Si O O O O O Si O O O O O O O O O O Si Si Si O Si O O O Si O O O Si Si O O Si Si Si O Si O Si Si O O Si O Si Si O Hf O O Hf Hf Hf O O Hf Hf O O O O Hf O O O O Hf Hf Hf Hf Hf O O O O Hf Hf O O O Hf O Hf O O O Hf Hf O O Hf O O Hf O Hf O O O Hf Hf O O O O O O Hf O O O O O O O O O O O O O U O U O U O U O O O U O O O U O O U O O O O O U O O O O O", "tags": "01101110110101000101001000100111001000011100110111111101000100000100111121112212122111121122111111222112222212221121222222121221111122122212111111111111111111111111111111111111", "positions_angstrom": [[2.528, 2.356, 7.996], [4.151, 8.57, 9.836], [9.503, 8.821, 11.014], [9.384, 2.866, 5.723], [1.368, 0.729, 12.488], [2.138, 4.18, 16.212], [0.413, 7.697, 12.904], [5.701, 1.542, 8.381], [5.126, 2.079, 10.9], [3.131, 7.317, 9.787], [9.777, 0.232, 5.993], [2.132, 7.069, 11.014], [1.121, 2.605, 8.77], [9.598, 8.619, 12.632], [4.651, 5.591, 5.453], [5.046, 5.304, 8.607], [5.757, 1.38, 6.768], [9.903, 10.007, 9.983], [10.267, 6.33, 7.809], [9.829, 9.769, 13.723], [6.161, 8.542, 8.111], [0.676, 4.146, 8.613], [5.197, 0.278, 12.83], [8.3, 8.687, 6.441], [2.06, 7.514, 8.594], [2.782, 2.344, 6.377], [3.346, 0.294, 10.922], [6.246, 7.569, 5.668], [6.214, 5.723, 7.576], [8.076, 8.047, 12.981], [1.025, 10.13, 10.036], [9.247, 4.896, 11.558], [2.756, 3.814, 5.689], [6.211, 10.37, 6.294], [7.515, 1.464, 12.612], [10.495, 1.789, 7.928], [9.468, 9.701, 8.447], [2.093, 6.323, 6.284], [4.251, 1.66, 6.155], [5.96, 10.146, 10.387], [1.417, 2.176, 10.294], [6.732, 7.654, 10.571], [6.706, 8.83, 6.614], [8.045, 3.649, 6.309], [4.896, 0.525, 11.266], [4.432, 7.11, 17.18], [3.29, 5.213, 6.272], [1.621, 9.9, 16.009], [9.344, 0.843, 10.714], [4.33, 6.201, 9.734], [6.372, 1.024, 13.699], [5.677, 4.058, 9.366], [9.936, 4.288, 15.142], [0.234, 5.331, 12.033], [1.117, 7.121, 7.323], [8.384, 1.982, 11.353], [1.428, 1.684, 5.728], [7.371, 4.934, 5.481], [9.78, 4.975, 8.575], [1.818, 0.729, 10.916], [6.162, 5.963, 5.97], [6.855, 2.518, 6.333], [9.676, 9.382, 6.876], [8.59, 4.231, 7.749], [10.389, 1.69, 6.297], [5.779, 8.677, 9.704], [3.717, 4.89, 7.802], [0.492, 8.458, 6.631], [7.056, 7.068, 12.078], [9.174, 5.285, 9.997], [6.005, 2.531, 9.629], [1.323, 6.498, 12.296], [3.971, 9.201, 25.352], [4.011, 4.303, 19.967], [0.428, 2.866, 21.462], [7.502, 8.221, 21.141], [2.222, 2.8, 24.922], [2.222, 8.049, 24.919], [0.436, 4.307, 20.007], [7.474, 6.76, 25.288], [3.934, 0.386, 21.726], [3.971, 5.385, 23.821], [5.722, 8.048, 24.92], [9.483, 8.268, 19.423], [0.529, 5.645, 21.64], [9.316, 9.522, 16.426], [7.433, 5.698, 21.663], [0.475, 0.135, 23.821], [9.25, 5.744, 19.838], [2.218, 5.769, 19.612], [0.47, 3.95, 25.345], [5.721, 9.515, 23.532], [2.214, 1.819, 21.214], [5.768, 1.782, 21.212], [5.685, 7.063, 21.201], [0.547, 9.657, 20.015], [7.502, 4.367, 20.048], [4.531, 5.362, 14.899], [0.473, 6.761, 25.288], [3.973, 1.51, 25.294], [2.222, 4.264, 23.53], [9.35, 6.709, 17.891], [3.914, 9.669, 20.134], [9.224, 9.519, 23.528], [2.224, 1.538, 23.34], [9.225, 6.79, 23.334], [9.222, 2.798, 24.914], [0.473, 9.202, 25.346], [9.185, 1.72, 21.179], [7.469, 3.949, 25.341], [5.719, 1.536, 23.334], [7.473, 1.509, 25.285], [9.276, 7.112, 21.265], [2.236, 7.065, 21.224], [5.722, 6.787, 23.336], [3.998, 2.87, 21.445], [5.72, 2.799, 24.915], [9.221, 4.267, 23.527], [9.228, 1.539, 23.332], [0.471, 5.384, 23.82], [2.224, 6.786, 23.336], [7.472, 0.133, 23.819], [0.476, 0.359, 21.665], [3.972, 3.952, 25.347], [2.276, 8.442, 19.69], [7.471, 5.384, 23.819], [3.972, 0.134, 23.825], [0.488, 8.219, 21.49], [5.972, 4.172, 16.526], [5.577, 0.405, 19.747], [3.988, 5.646, 21.582], [2.22, 0.424, 19.745], [2.225, 9.513, 23.528], [9.223, 8.051, 24.916], [7.466, 0.398, 21.583], [3.972, 6.759, 25.291], [0.472, 1.51, 25.291], [5.72, 4.266, 23.525], [3.964, 8.19, 21.577], [7.472, 9.2, 25.345], [9.185, 3.203, 19.673], [5.763, 5.766, 19.624], [3.321, 8.737, 13.873], [10.728, 4.917, 17.907], [0.783, 7.354, 17.664], [0.14, 1.547, 14.943], [0.632, 2.083, 17.647], [4.061, 7.085, 14.278], [7.742, 5.134, 17.953], [4.156, 3.054, 15.772], [2.527, 6.037, 13.253], [5.991, 5.967, 17.312], [2.893, 1.778, 14.877], [1.386, 0.088, 14.388], [5.791, 3.255, 19.712], [5.663, 2.272, 14.474], [9.304, 0.302, 19.69], [7.383, 9.55, 19.45], [8.889, 6.945, 15.972], [3.956, 4.754, 17.905], [2.217, 3.29, 19.748], [10.614, 3.18, 16.343], [6.263, 7.694, 15.381], [7.541, 2.434, 10.057], [2.243, 6.029, 17.395], [6.992, -0.027, 14.759], [7.502, 2.923, 21.514], [9.186, 3.306, 11.831], [7.238, 10.33, 17.819], [2.3, 6.884, 15.693], [7.891, 8.754, 15.633], [5.499, 8.414, 19.619], [4.281, 1.961, 17.212], [7.928, 5.682, 12.112], [7.421, 7.712, 17.914], [5.62, 6.974, 12.8]]}, "run_times": ["melt and quench of 2 cells with the learned potential PET-MAD, 64 runs (176 atoms): 2,322 to 5,152 s each on 4 vCPUs (AMD EPYC, Intel Xeon).", "r²SCAN relaxation, 127 runs (176 atoms): 468 to 9,899 s each on 16 vCPUs (AMD EPYC, Intel Xeon).", "HSE06 single point, 4 runs (176 atoms): 691 to 1,403 s each on 16 vCPUs (AMD EPYC, Intel Xeon)."]}